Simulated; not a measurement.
{"series": "The hops that limit the travel of guests between the sites in 4H-SiC, at the charge +4", "what_changes": "the guest", "about": "These values are gathered from the members' own records, and the series may have further members that aren't given here. A pair of members is compared in the methods that have both. The methods disagree on it if two put it in opposite orders, each by more than any stated margin, and it's otherwise too close to tell if one is within that margin. Signs are counted likewise. A percentage is null where the mean size is within the margin. Agreement between methods doesn't show that they're right.", "quantities": [{"quantity": "the migration volume, in Å³", "methods_and_checks": ["Plane-wave PAW DFT, from supercells' stresses, with each method on its own lattice. This kind missed its check against measurements. The main methods missed five measured migration volumes, all small, by 93% of their mean size on average. Only one was in a host with a gap, germanium, where r²SCAN has the right sign but over twice the size. No saddle's anisotropy was checked. A migration volume can depend on the supercell's size, mostly in oxides and Ge. In r²SCAN a larger supercell changed 13 of 77 migration volumes by over 10% and 0.5 Å³, with a median of 19% among those. Ten of them were among the 32 in oxides, and two among the five in Ge."], "members": [{"member": "an interstitial Hf", "note": "In its lowest form the added Hf has taken a site of Si, and the atom between the sites is the Si that it ousted.", "r²SCAN": 1.7, "HSE06": 1.4, "PBEsol": 1.3}, {"member": "an interstitial Zr", "note": "The atom that moves most is Si.", "r²SCAN": -0.8, "HSE06": -0.7, "PBEsol": -0.7}], "agreement": {"margin": 0.7, "all methods": {"on_each_member's_sign": {"agree": 1, "disagree": 0, "too_close_to_tell": 1}, "on_each_pair's_order": {"agree": 1, "disagree": 0}}, "HSE06 against r²SCAN": {"on_each_member's_sign": {"agree": 1, "disagree": 0, "too_close_to_tell": 1}, "on_each_pair's_order": {"agree": 1, "disagree": 0}, "mean_difference": -0.1, "mean_absolute_difference_as_percent_of_the_mean_size": 16.0, "mean_absolute_difference_in_changes_between_members_as_percent_of_their_mean_size": 16.0}, "PBEsol against r²SCAN": {"on_each_member's_sign": {"agree": 1, "disagree": 0, "too_close_to_tell": 1}, "on_each_pair's_order": {"agree": 1, "disagree": 0}, "mean_difference": -0.15, "mean_absolute_difference_as_percent_of_the_mean_size": 20.0, "mean_absolute_difference_in_changes_between_members_as_percent_of_their_mean_size": 20.0}}}]}